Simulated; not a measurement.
{"formula": "DyRh2Ge2", "space_group": "I4/mmm", "property": "surface energy and work function", "of": {"face": "(0 0 1)", "terminations": ["Dy, with Ge at 1.25 Å beneath it as cut", "Ge, with 2 Rh at 1.32 Å beneath it as cut"]}, "method": {"name": "r²SCAN on a slab", "program": "our DFT code", "known_error": "In our r²SCAN tests, work functions were 0.2 eV too low on average and up to 0.7 (37 faces of 16 crystals), and five elements' mean surface energies within 21% of measurement; compounds' are untested."}, "notes": ["The surface stress is rough: in our test on one face of a metal, it went from 0.8 to 1.9 N/m with the mesh and the thickness.", "The cut breaks 23.8 Dy–Ge (3.16 Å), 23.8 Dy–Rh (3.29 Å) and 5.9 Ge–Ge (2.50 Å) bonds per nm², for the two new faces together.", "The slab's two sides differ, so its energy and stress are their means, and any pair of numbers is in the order of the terminations.", "The slab is bare and stoichiometric. A learned potential (PET-OMat) chose its cut and starting positions, from which r²SCAN relaxed it, with its middle held. A reconstruction may have been missed, and no other thickness was tried.", "The remaining notes are on the crystal's structure and ground state.", "Dy is calculated as trivalent, with its 4f electrons held in the core, so their moment and levels are left out. Its PAW file is pslibrary's, regenerated with an added f projector that was set by agreement with VASP."], "values": {"mean_surface_energy_J_per_m2": 1.28, "work_function_eV": [2.74, 4.57], "mean_tensile_surface_stress_averaged_over_directions_N_per_m": -0.2, "outer_atoms_move_out_from_slab_middle_A": [{"Dy": -0.47}, {"Ge": -0.12}]}, "structure": {"cell": {"a": 4.103, "c": 10.281}, "sites": [["Dy", "2a", 0, 0, 0], ["Rh", "4d", 0, 0.5, 0.25], ["Ge", "4e", 0, 0, 0.3783]], "relaxed_in": "r²SCAN", "starting_structure": "a calculated one from the Materials Project", "slab": {"atoms": 15, "thickness_A": 15.4, "surface_cell": {"a": 4.1, "b": 4.1, "gamma": 90.0}}}, "ground_state": {"method": "r²SCAN", "program": "our DFT code", "energy_above_hull_meV_per_atom": 0, "magnetic_order_without_4f_moments": "none"}, "notes_on_the_results": {"notes": ["Another cut of this face gives 1.34 J/m²."]}, "run_times": {"this_property": ["The learned potential PET-OMat, first guess at the structure, which DFT may not use (5 atoms): 7 s on 4 vCPUs (Intel Xeon).", "The learned potential PET-OMat, screening and relaxations of candidate slabs, 3 runs (at most 112 atoms): from 33 s (1 face) to 2.2 min (13 faces) on 16 vCPUs (AMD EPYC), summing to 3.4 min.", "Our DFT code, r²SCAN relaxation in a fixed cell, 5 runs (cell with vacuum): from 18 s (15 atoms, 81 k-points, 5 steps) to 64 s (20 atoms, 81 k-points, 5 steps) on 16 vCPUs, summing to 3.2 min.", "Our DFT code, r²SCAN single point, 4 runs: from 66 s (5 atoms, 2,548 k-points) to 2.1 min (5 atoms, 2,450 k-points) on 4 vCPUs (Intel Xeon), summing to 6.4 min.", "Our DFT code, r²SCAN single point, 6 runs: from 28 s (10 atoms, 1,300 k-points) to 87 s (20 atoms, 196 k-points, cell with vacuum) on 16 vCPUs, summing to 5.0 min.", "Together these used 3.5 vCPU-hours.", "These runs were for 5 cuts of its faces together."]}}